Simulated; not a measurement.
{"formula": "CuScO2", "space_group": "P6_3/mmc", "property": "point defect", "of": {"defect": "Sm on Cu's site"}, "method": {"name": "r²SCAN supercell at one k-point, searched from several starting structures in PBEsol, relaxed in VASP, given its energies by single points in our DFT code, corrected for its size, and set against HSE06's band edges, with the 4f electrons of Sm held in the core, as many as Sm³⁺ has", "program": "VASP 6.6.1 for the supercells' structures, with our DFT code for their energies, our DFT code for the band edges and the permittivity, and pydefect 0.10.1 for the correction", "known_error": "This sort of defect wasn't checked systematically, but donors' levels deeper than 0.1 eV were 0.4 eV from measured ones on average, and anion vacancies' 0.6 eV; any level at which the 4f shell of Sm gains or loses an electron is missing, and so is any charge that needs one; formation energies were 0.5 eV off for Schottky and Frenkel pairs, nearly all in halides, and a like calculation of neutral oxygen vacancies was 0.8 eV off. All those tests but the oxygen vacancies' had VASP's energies for the supercells, and not our DFT code's. The cells weren't relaxed again in our DFT code, which would usually change the energies only slightly."}, "notes": ["Charges from +2 to −4 were calculated, in a supercell of 72 atoms whose images lie 9.6 Å apart. There, at one mean-value k-point, away from Γ, VASP relaxed 20 defect structures with PBEsol, and then, with r²SCAN, the best at each charge that the defect held. A relaxation stops, often at its first step in the second functional, once it is predicted to gain under 4 meV more in the first or 8 meV in the second, and that gain is counted. One that runs out of steps may have up to 50 meV left. The size correction (after Kumagai and Oba) uses a static permittivity of 8.0 to 14.7 by axis.", "The 4f electrons of Sm are held in the core, so any band edge, level or trapping that they would bring is left out.", "O₂ is taken as no richer than at 1000 K and 1 bar, and all else is at 0 K.", "The remaining notes are on the crystal's structure and ground state.", "r²SCAN binds monovalent Cu in oxides too weakly against divalent Cu and the metal, by about 0.1 eV for each Cu atom in our test against measurement. So it makes Cu₂O unstable against CuO and Cu, though the real one is stable.", "r²SCAN puts Cu's and Ag's filled d levels too high, so such a compound's gap is typically 0.8 to 1.5 eV too narrow, and can close."], "caution": "Some of these results are doubtful; see the notes after them.", "structure": {"cell": {"a": 3.216, "c": 11.351}, "sites": [["Cu", "2c", "1/3", "2/3", 0.25], ["Sc", "2a", 0, 0, 0], ["O", "4f", "1/3", "2/3", 0.0895]], "relaxed_in": "r²SCAN", "starting_structure": "a measured one from the Crystallography Open Database"}, "values": {"host_band_gap_eV": 3.67, "stable_charges": null, "transition_levels": [{"charges": "+2/0", "above_valence_band_eV": 2.33, "below_conduction_band_eV": 1.33}], "formation_energy_with_fermi_level_at_valence_band_top_eV": {"+2": 0.69, "0": 5.35}, "formation_energy_with_fermi_level_in_mid_gap_eV": 4.36, "growth_for_these_energies": {"favours_the_defect": "most", "chemical_potentials_from_elements_at_0_K_eV": {"Sm": -7.17, "Cu": 0.0}, "in_equilibrium_with": ["the phases into which the crystal would decompose, in its place", "elemental Cu", "solid Sc₂O₃ from the Materials Project", "solid SmScO₃ from the Materials Project"]}}, "ground_state": {"method": "r²SCAN", "program": "our DFT code", "energy_above_hull_meV_per_atom": 12, "magnetic_order": "none"}, "notes_on_the_results": {"notes": ["Aligned by the mean electrostatic potential, HSE06's valence-band top lies 0.69 eV below r²SCAN's, and its conduction-band bottom 0.36 eV above r²SCAN's, whose gap is 2.62 eV with the supercell's settings. Unless it is said below, a deep level stays put while those edges move, so its depth changes by that edge's shift.", "The formation energies and levels are from single points in our DFT code with r²SCAN, at the same k-point, on the structures that VASP relaxed: the perfect cell's and the defect's at charges of +2, +1, 0, −1, −2, −3 and −4. The elements' energies are our DFT code's too, as the chemical potentials are. The structures, the spins, the orbitals that decide which states count, the trapped electron's binding and the relaxation that follows a capture are VASP's. So are r²SCAN's own gap and band edges above. Our DFT code holds the 4f electrons of Sm in the core too, with an f projector that was set by agreement with VASP.", "The level (+2/0) is where those two charges cross, but the charge +1 may be stable between them, since the search for a trapped electron found only one that has at most a quarter of its orbital on any one atom, and whose depth this method can't give. Such a carrier can still be a small polaron that one atom shares with its neighbours. By r²SCAN or r²SCAN+rVV10, with the self-interaction taken out, most that we examined had over two thirds of their orbital on seven atoms. The charge of 0 may not be stable at all, since the state at a charge of +1 may lie lower.", "At a charge of +2, it has 6 O at 2.27 to 2.60 Å, where Cu had 2 O at 1.82 Å, and lies 1.5 Å off the site, and 2 Cu atoms have moved 0.7 to 0.8 Å away from the defect's site. At a charge of 0, it has 6 O at 2.30 to 2.56 Å and 1 Cu at 2.80 Å, where Cu had 2 O at 1.82 Å, and lies 1.5 Å off the site, and 2 Cu atoms have moved 0.8 Å away from the defect's site. At a charge of −1, with one unpaired electron and 44% of the atoms' spin on two Cu, it has 6 O at 2.32 to 2.48 Å and 1 Cu at 2.84 Å, where Cu had 2 O at 1.82 Å, and lies 1.6 Å off the site, and 2 Cu atoms have moved 0.8 to 0.9 Å away from the defect's site. At a charge of −4, it has 4 O at 2.28 to 2.48 Å and 2 Cu at 2.67 to 2.76 Å, where Cu had 2 O at 1.82 Å, and lies 1.4 Å off the site, and 2 Cu atoms have moved 0.7 to 0.9 Å off their sites.", "At a charge of −2 it or the atoms near it can rearrange, but the best such structure that was found misses being stable by 0.22 eV where it comes nearest: it has 6 O at 2.32 to 2.71 Å and 2 Cu at 2.73 Å, where Cu had 2 O at 1.82 Å, and lies 1.5 Å off the site, and 3 Cu atoms have moved 0.7 to 0.9 Å off their sites.", "These energies put the crystal 12 meV per atom above its competing phases of other formulas, which is within the functional's error, so it is taken as level with them, which narrows the chemical potentials' range or fixes them.", "The following capture's numbers are only for information, and aren't settled, since the energy of one of its two charges isn't. At a charge of −1 the defect can capture a hole from the valence-band top, which frees 2.72 eV. The atoms then move, by 3.4 amu^½ Å in mass-weighted distance, and give 0.66 eV to phonons, so the emission peaks at 2.06 eV. Of that relaxation, 0.13 eV is the correction for the cell's size, mostly for the ions' polarisation beyond it. The motion and its forces are only those within the cell. By the forces that set off that motion, the phonons' mean energy is 50 meV, and so the Huang–Rhys factor is 13. That makes the band 0.43 eV wide at half its height in the cold, and 0.50 eV at 300 K. The two states' parabolas cross 1.6 eV up, which is the classical barrier to capture without light. Any error in HSE06's gap passes into these energies.", "These further numbers aren't settled. A state at a charge of +1 isn't counted, since a carrier might trap itself more deeply. If it is counted, then by r²SCAN's own states, at +2, +1, 0, −1, −2, −3 and −4, the metastable (+2/+1) lies 1.30 eV below the conduction-band bottom. At a charge of +1 the search for a trapped electron found one that is bound by 1.37 eV, but only 19% of it lies on its leading atom. The distortion that traps the electron costs 0.81 eV, so that its light would peak at 1.48 eV.", "At a charge of −1, but for the move of the conduction-band bottom to HSE06's, electrons are bound hardly more deeply than in the perfect crystal, if at all, and may lie on the host. So that charge isn't counted. The closed shell at a charge of −2 came out unstable beside a stable open one, from whose structure it wasn't started. So a lower form or spin of it may have been missed, and its energy and levels aren't settled. Whether a charge more negative than 0 is stable isn't known, since that turns on an energy that this method can't give.", "These numbers aren't settled, and are only for information. The charges that came out stable are +2, 0, −1 and −4. With the Fermi level at the valence-band top, the formation energy came out at 8.07 eV at a charge of −1, 11.28 eV at −2, 14.18 eV at −3 and 17.04 eV at −4. Counted from the valence-band top, the runs put the level (0/−1) at 2.72 eV and the level (−1/−4) at 2.99 eV.", "Only the nearest neighbours are listed, so longer bonds may be left out. HSE06 often makes so wide a gap too narrow, by a few tenths of an eV or, in the widest, by over 2 eV, so levels may lie further from one edge or both than is given, and one just inside the true gap may be missed. The edges' error also passes into the formation energies of charged states, and of those with a shallow or localised carrier."]}, "run_times": {"this_property": ["Our DFT code, r²SCAN single point, 2 runs: 5 s (8 atoms, 98 k-points) and 11 s (72 atoms, 1 k-point) on 4 vCPUs.", "Our DFT code, r²SCAN single point, 7 runs (72 atoms, 1 k-point): from 26 s (charged cell) to 50 s (spin-polarised, charged cell) on 16 vCPUs (Intel Xeon), summing to 4.3 min.", "Our DFT code, HSE06 single point with band energies (8 atoms, 98 k-points, bands at 4 k-points): 30 s on 16 vCPUs (AMD EPYC).", "Our DFT code, r²SCAN single point with band energies (8 atoms, 243 k-points, bands at 4 k-points): 5 s on 4 vCPUs (AMD EPYC).", "Our DFT code, r²SCAN DFPT Γ-point phonons, permittivity and Born charges with their ground state (8 atoms, 243 k-points, further k-points of its own for the field's response): 18 s on 16 vCPUs (AMD EPYC).", "pydefect, finite-size charge corrections, 29 runs: 2 to 4 s each on 4 vCPUs, summing to 78 s.", "Its runs, timed or not, include those on the perfect crystal, and any on an element, but not those behind its hull of competing phases."]}}